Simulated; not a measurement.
{"formula": "Co2TaGa", "space_group": "Fm-3m", "property": "surface energy and work function", "of": {"face": "(1 1 1)", "terminations": ["Ga, with Co at 0.85 Å beneath it as cut", "Co, with Ta at 0.85 Å beneath it as cut"]}, "method": {"name": "r²SCAN on a slab", "program": "dft", "known_error": "In our r²SCAN tests on four faces of Fe and Ni, work functions were 0.25 to 1.0 eV too low, and Fe's mean surface energy matched measurement; other magnets' are untested."}, "notes": ["The slab was started in the crystal's magnetic order, and no other was tried at the face.", "The surface stress is rough: in our test on one face of a metal, it went from 0.8 to 1.9 N/m with the mesh and the thickness.", "The moments are sizes, for each element's outermost atoms, however deep those lie. Each is within a sphere whose radius is about 0.4 of its atom's shortest bond, so a change in that bond at the face changes the value by that alone.", "The cut breaks 26.4 Co–Ga (2.56 Å), 19.8 Co–Co (2.96 Å), 19.8 Ta–Ga (2.96 Å) and 13.2 Co–Ta (2.56 Å) bonds per nm², for the two new faces together.", "The slab's two sides differ, so its energy and stress are their means, and any pair of numbers is in the order of the terminations.", "The slab is bare and stoichiometric. A learned potential (PET-OMat) chose its cut and starting positions, from which r²SCAN relaxed it, with its middle held. A reconstruction may have been missed, and no other thickness was tried.", "The values leave out spin–orbit coupling.", "The remaining notes are on the crystal's structure and ground state.", "r²SCAN can give a metal moments that are too large, or that the real one lacks, and can choose the wrong order."], "values": {"mean_surface_energy_J_per_m2": 2.8, "work_function_eV": [4.64, 4.31], "mean_tensile_surface_stress_averaged_over_directions_N_per_m": 1.4, "outer_atoms_move_out_from_slab_middle_A": [{"Ga": -0.16}, {"Co": -0.11}], "moment_within_spheres_of_topmost_atoms_μB": [{"Co": 0.19}, {"Co": 1.65}], "their_moment_within_spheres_in_the_crystal_μB": [{"Co": 1.16}, {"Co": 1.16}]}, "structure": {"cell": {"a": 5.912}, "sites": [["Co", "8c", 0.25, 0.25, 0.25], ["Ta", "4a", 0, 0, 0], ["Ga", "4b", 0.5, 0.5, 0.5]], "relaxed_in": "r²SCAN", "starting_structure": "a measured one from the Crystallography Open Database", "slab": {"atoms": 12, "thickness_A": 10.2, "surface_cell": {"a": 4.18, "b": 4.18, "gamma": 120.0}}}, "ground_state": {"method": "r²SCAN", "program": "dft", "energy_above_hull_meV_per_atom": 0, "magnetic_order": "ferromagnetic"}, "notes_on_the_results": {"notes": ["Another cut of this face gives 2.83 J/m²."]}, "run_times": {"this_property": ["The learned potential PET-OMat, first guess at the structure, which DFT may not use (4 atoms): 9 s on 4 vCPUs (AMD EPYC).", "The learned potential PET-OMat, screening and relaxations of candidate slabs, 3 runs (at most 96 atoms): from 20 s (1 face) to 59 s (7 faces) on 16 vCPUs, summing to 1.7 min.", "r²SCAN relaxation in a fixed cell, 5 runs (spin-polarised, cell with vacuum): from 21 s (12 atoms, 81 k-points, 5 steps) to 1.8 min (32 atoms, 49 k-points, 6 steps) on 16 vCPUs (AMD EPYC), summing to 4.7 min.", "r²SCAN single point, 7 runs (spin-polarised): from 18 s (12 atoms, 169 k-points, cell with vacuum) to 2.5 min (32 atoms, 100 k-points, cell with vacuum) on 16 vCPUs (AMD EPYC), summing to 6.7 min.", "r²SCAN single point, 3 runs (4 atoms, spin-polarised): from 54 s (3,211 k-points) to 2.1 min (4,160 k-points) on 4 vCPUs (AMD EPYC), summing to 4.0 min.", "Together these used 3.8 vCPU-hours.", "These runs were for 5 cuts of its faces together."]}}